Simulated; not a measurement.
{"formula": "Fe3Sn2", "space_group": "R-3m", "property": "relaxed structure and ground state", "method": {"name": "rev-vdW-DF2", "program": "VASP 6.6.1", "in_general": "The crystal is relaxed with density functional theory in VASP, a plane-wave PAW code, using rev-vdW-DF2, a nonlocal van der Waals functional, with spin. DFT starts from a learned potential's guess (PET-MAD or PET-OMat) where that lies near the starting structure, and from the starting structure too where the guess goes far. A few collinear magnetic orders are tried wherever a moment survives, and the relaxation keeps the starting symmetry unless such an order lowers it. All this is at 0 K, for perfectly ordered crystals, without zero-point energy, spin–orbit coupling or a Hubbard U. VASP gives the energies, forces and stresses, and our own optimiser moves the atoms and the cell, with the stress corrected for the finite cutoff.", "caveats": ["This functional's exchange is a GGA's, which makes a magnetic insulator's gap far too narrow, or closes it. In our test rev-vdW-DF2 gave NiCl₂ 1.0 eV, where HSE06 gave 4.2."]}, "notes": ["This functional's exchange is a GGA's, which makes a magnetic insulator's gap far too narrow, or closes it. In our test rev-vdW-DF2 gave NiCl₂ 1.0 eV, where HSE06 gave 4.2."], "structure": {"cell": {"a": 5.294, "c": 19.612}, "sites": [["Fe", "18h", 0.1592, 0.8408, 0.4472], ["Sn", "6c", 0, 0, 0.1049], ["Sn", "6c", 0, 0, 0.3306]], "relaxed_in": "rev-vdW-DF2", "starting_structure": "a calculated one from the Materials Project", "before_relaxation": {"space_group": "R-3m", "cell": {"a": 5.327, "c": 20.003}, "sites": [["Fe", "18h", 0.1595, 0.8405, 0.4469], ["Sn", "6c", 0, 0, 0.1046], ["Sn", "6c", 0, 0, 0.3303]]}}, "values": {"volume_Å3_per_atom": 15.87, "density_g_per_cm3": 8.48, "formation_energy_eV_per_atom": 0.0, "band_gap_eV": 0.0, "magnetic_order": "ferromagnetic", "net_spin_moment_μB_per_formula_unit": 6.08, "largest_atomic_spin_moment_μB": 2.12}, "notes_on_the_results": {"notes": ["Relaxed Fe₃Sn₂: space group R-3m, 10 atoms in the primitive cell, 15.87 Å³ per atom, 8.48 g/cm³", "Neighbours: Fe has 6 Fe (4 at 2.53 and 2 at 2.77 Å) and 5 Sn at 2.65 to 2.76 Å. Sn1 has 9 Fe (6 at 2.65 and 3 at 2.76 Å). Sn2 has 6 Fe (3 at 2.70 and 3 at 2.71 Å) and 3 Sn at 3.06 Å.", "Formation energy: 0.000 eV per atom, from ferromagnetic bcc Fe (space group Im-3m) and grey Sn (space group Fd-3m).", "Magnetism: ferromagnetic, with a net moment of 6.08 μB per formula unit (μ₀M = 0.893 T). The moments within atomic spheres, whose radii are about 0.4 of each atom's shortest bond and so grow with it, are Fe 2.12, Sn1 −0.08, Sn2 −0.06 μB.", "This is the lowest state found from 16 collinear starts. On the structure relaxed from parallel spins, rougher runs with fewer k-points give the states these energies in meV per Fe, by the share of Fe–Fe pairs that are opposed: parallel, 0; none at 2.53 Å, none at 2.77 Å and all at 4.47 Å, +17.2; none at 2.53 Å, 2/3 at 2.77 Å and 1/3 at 4.47 Å, +84; half at 2.53 Å, none at 2.77 Å and none at 4.47 Å, +124. With each relaxed and with the full k-points, the best other state lies 15.4 meV per Fe higher. The list leaves out further states, from +127 up.", "Band gap (rev-vdW-DF2): none, so it is a metal. The density of states at the Fermi level, averaged over about 0.1 eV, is 0.43 per eV per atom. Its spin polarisation is 41%, in favour of the majority spin."]}, "run_times": {"this_calculation": ["VASP, rev-vdW-DF2 single point, 13 runs (10 atoms): from 62 s (36 k-points, spin-polarised, light settings) to 86 min (196 k-points, spin-polarised, light settings) on 16 vCPUs, summing to 2.2 h.", "VASP, rev-vdW-DF2 single point, 8 runs (20 atoms, spin-polarised): from 5.8 min (98 k-points, light settings) to 18 min (169 k-points) on 32 vCPUs, summing to 88 min.", "The learned potential PET-OMat, finite-difference Hessian to precondition DFT's relaxation, 3 runs: from 9 s to 9 s (both of those: 10 atoms) on 4 vCPUs, summing to 27 s.", "VASP, rev-vdW-DF2 relaxation, 2 runs (10 atoms, 196 k-points, spin-polarised): 6.8 min (3 steps) and 38 min (5 steps) on 16 vCPUs (AMD EPYC).", "VASP, rev-vdW-DF2 relaxation (20 atoms, 100 k-points, spin-polarised, 3 steps): 15 min on 32 vCPUs (AMD EPYC).", "VASP, rev-vdW-DF2 single point with band energies (10 atoms, 338 k-points, bands at 90 k-points, spin-polarised): 13 min on 16 vCPUs (AMD EPYC).", "Together these used 106 vCPU-hours."]}}